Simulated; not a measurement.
{"formula": "Ag3F4", "space_group": "P6_3/m", "property": "Bader charges", "method": {"name": "r²SCAN, with Bader's analysis of the density", "program": "our DFT code", "known_error": "In our tests on over 100 crystals, our DFT code's and VASP's mean charges of an element differed by 0.01 e in the median, and by about 0.3 e at most, in perchlorates, where our DFT code's match a calculation with all the electrons."}, "notes": ["A Bader charge is not an oxidation state: in a salt it's usually smaller, and in an alloy it also counts how the atoms share the space.", "Our own script averages the atoms' charges, and gives any maximum of the density on a bond between two like atoms of a non-metal or metalloid to those atoms.", "Electrons between the atoms, as in an electride, count as an atom's unless the density has a maximum there.", "The remaining notes are on the crystal's structure and ground state.", "Without a U, r²SCAN can turn an insulating oxide or halide with moments into a metal.", "r²SCAN can give a metal moments that are too large, or that the real one lacks, and can choose the wrong order."], "caution": "The crystal's structure or ground state is in some doubt; see the notes after the results.", "values": {"mean_charges_e": {"Ag": 0.94, "F": -0.7}, "mean_basin_volumes_Å3": {"Ag": 17.7, "F": 13.3}}, "structure": {"cell": {"a": 7.331, "c": 4.608}, "sites": [["Ag", "6h", 0.0334, 0.3642, 0.25], ["F", "2c", "1/3", "2/3", 0.25], ["F", "6h", 0.3361, 0.2719, 0.25]], "relaxed_in": "r²SCAN", "starting_structure": "a calculated one from the Open Quantum Materials Database"}, "ground_state": {"method": "r²SCAN", "program": "our DFT code", "energy_above_hull_meV_per_atom": 27, "magnetic_order": "ferromagnetic", "kind_of_order_is_decided_in_this_method": false}, "notes_on_the_results": {"notes": ["The remaining notes are on the crystal's structure and ground state.", "The crystal lies 27 meV per atom above another structure of this formula, one built by analogy with a form of ErAg₅F₈, in space group I-42d.", "The magnetic order is undecided, since the lowest states are too close to rank with confidence."]}, "run_times": {"this_property": ["Our DFT code, r²SCAN single point with Bader charges (14 atoms, 539 k-points, spin-polarised): 29 s on 16 vCPUs (AMD EPYC)."]}}